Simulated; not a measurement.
{"formula": "TiAg", "space_group": "P4/nmm", "property": "electron–phonon coupling and superconductivity", "method": {"name": "Harmonic phonons and their coupling to the electrons by linear response in r²SCAN, without spin–orbit coupling, and then the isotropic Eliashberg equations, with an assumed μ* of 0.13, the conventional value (arXiv:cond-mat/9604124), which we take at the phonons' root mean square energy", "program": "dft", "known_error": "In our tests on 39 superconductors it gave 0.3 to 5.5 times the measured transition temperature, and typically 1.3 times, on 20 its λ was typically 1.5 times the value inferred from experiment, and a few metals that hardly superconduct, or don't, got transitions of up to 12 K."}, "notes": ["The mesh of phonons stands for a supercell 12 Å wide. The electrons' smearing of 0.4 eV, with which the phonons were calculated, can hide a weak charge-density wave. For the sums over the Fermi surface, the phonons and their coupling were interpolated onto a much denser mesh.", "With an eighth of the points on the mesh for the Fermi surface, λ comes out within 1%. The full mesh's density of states is within 3% of the converged one. The phonons' own mesh wasn't refined. At q = (0, 0, 0.5), q = (0.5, 0, 0.5) and q = (0.5, 0.5, 0.5) in the reciprocal axes of the cell that is given, where a distortion would double the primitive cell, the phonons are merely interpolated, so an instability there could be missed.", "A transition temperature of zero means that none was found down to 0.1 K."], "structure": {"origin_choice": 2, "cell": {"a": 2.898, "c": 8.16}, "sites": [["Ti", "2c", 0.25, 0.25, 0.1158], ["Ag", "2c", 0.25, 0.25, 0.6273]], "relaxed_in": "r²SCAN", "starting_structure": "a calculated one from the Materials Project"}, "values": {"electron_phonon_coupling_lambda": 0.17, "lambda_by_the_element_that_moves": {"Ti": 0.09, "Ag": 0.08}, "three_lowest_branches_share_of_lambda_percent": 29, "most_strongly_coupled_share_of_the_zone_that_gives_half_of_lambda_percent": 28, "superconducting_temperature_K": 0.0, "superconducting_temperature_at_other_mu_star_K": {"0.10": 0, "0.16": 0}, "superconducting_temperature_anisotropic_K": 0.0, "sommerfeld_coefficient_with_phonon_enhancement_mJ_per_K2_per_mol_of_formula_units": 1.8, "states_of_both_spins_at_fermi_level_per_eV_per_atom": 0.33, "plasma_energy_eV": 4.4, "root_mean_square_fermi_speed_1e6_m_per_s": 0.63, "coupling_weighted_logarithmic_mean_phonon_energy_meV": 17, "coupling_weighted_root_mean_square_phonon_energy_meV": 21, "lambda_times_mean_square_phonon_energy_meV2": 76, "phonon_energy_below_which_half_of_lambda_lies_meV": 18, "highest_phonon_energy_meV": 38}, "ground_state": {"method": "r²SCAN", "program": "dft", "energy_above_hull_meV_per_atom": 0, "magnetic_order": "none"}, "run_times": {"this_property": ["r²SCAN single point (4 atoms, 128 k-points): 4 s on 4 vCPUs (Intel Xeon).", "r²SCAN relaxation (4 atoms, 588 k-points, 4 steps): 9 s on 4 vCPUs (Intel Xeon).", "r²SCAN relaxation (4 atoms, 3,072 k-points, 4 steps): 4 s on 16 vCPUs (AMD EPYC).", "r²SCAN DFPT electron–phonon coupling with its ground state, Boltzmann resistivity and Eliashberg equations (4 atoms, 432 k-points, 16-point q-mesh, 16,000-point fine k- and q-mesh): 8.5 min on 16 vCPUs (AMD EPYC).", "Together these used 2.3 vCPU-hours."]}}